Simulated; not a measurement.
{"formula": "LaPdGa3", "space_group": "I-4m2", "property": "orbital make-up of the electronic states", "method": {"name": "r²SCAN, with Löwdin's projections of the states", "program": "our DFT code", "known_error": "In our tests on 61 crystals, our DFT code and VASP agreed within 0.05 eV on a centre and 1 point on a share nine times in ten, but another choice of orbitals often changes a share by 10 to 60% of itself, and typically moves a centre by 0.1 eV, or by 0.3 for an early metal's d and 0.7 for a metal's p."}, "notes": ["Our DFT code projects the states on free atoms' orbitals, made orthogonal by Löwdin's method, and our own script averages over energy, so counts and shares are approximate.", "A shell's centre is the mean energy of the middle 80% of its filled states, over all its element's atoms, and its marks are the means around their 10% and 90% points. Its count includes its share of the bonds, so a formally empty shell has one too.", "Energies are from the Fermi level, and states are counted down to −12 eV, or −17 for La 5d, Ga 4s and Ga 4p. A shell may have gaps between its marks, so its centre is a mean and needn't be a level. Weight in a distant band can pull a mark far out, and the centre too.", "Densities of states are of both spins, and are converged to about 5%, except beside narrow peaks and in dips. Those at the Fermi level are averaged over about 0.1 eV, so beside a steep edge they take in its tail.", "The rest of the states lies in shells that aren't named, such as most elements' outer s, or in no orbital, as between the atoms. Most metals' empty p shells aren't projected on, so their neighbours' counts and shares take in part of that weight.", "The d shell of La is wide enough to take in part of the neighbours' states, so its weight in the filled states and at the Fermi level can be too high.", "The f shell of La is empty in the free atom, so its count is mixed in from other states, and its weight in the filled states and at the Fermi level depends much on the projection."], "structure": {"cell": {"a": 4.304, "c": 10.622}, "sites": [["La", "2a", 0, 0, 0], ["Pd", "2c", 0, 0.5, 0.25], ["Ga", "2d", 0, 0.5, 0.75], ["Ga", "4e", 0, 0, 0.3813]], "relaxed_in": "r²SCAN", "starting_structure": "a calculated one from the Materials Project"}, "values": {"filled_shells": {"La 5d": {"electrons_per_atom": 2.1, "centre_eV": -2.2, "lower_mark_eV": -7.1, "upper_mark_eV": -0.3}, "La 4f": {"electrons_per_atom": 0.1, "centre_eV": -1.72, "lower_mark_eV": -4.8, "upper_mark_eV": -0.2}, "Pd 4d": {"electrons_per_atom": 9.3, "centre_eV": -3.08, "lower_mark_eV": -4.3, "upper_mark_eV": -1.6}, "Ga 4s": {"electrons_per_atom": 1.0, "centre_eV": -6.83, "lower_mark_eV": -9.2, "upper_mark_eV": -2.2}, "Ga 4p": {"electrons_per_atom": 2.1, "centre_eV": -3.02, "lower_mark_eV": -7.4, "upper_mark_eV": -0.5}}, "states_at_the_fermi_level_per_eV_per_atom": 0.38, "mean_states_per_eV_per_atom_in_ranges_from_the_fermi_level": {"−1.5 to 0 eV": 0.53, "−0.3 to 0 eV": 0.45, "0 to 0.3 eV": 0.36, "0 to 1.5 eV": 0.3}, "shares_at_the_fermi_level_percent": {"Ga 4p": 41, "La 5d": 33, "Pd 4d": 12, "Ga 4s": 5, "La 4f": 4, "the rest": 5}, "states_at_the_fermi_level_per_eV_per_atom_of_its_element": {"La 5d": 0.62, "La 4f": 0.077, "Pd 4d": 0.22, "Ga 4s": 0.029, "Ga 4p": 0.26}}, "ground_state": {"method": "r²SCAN", "program": "our DFT code", "energy_above_hull_meV_per_atom": 47, "magnetic_order": "none"}, "notes_on_the_results": {"notes": ["Within 1.5 eV of the Fermi level the density of states, per eV and atom and averaged over about 0.1 eV, is highest (0.83) at −0.60 eV. It stays above half of that from −1.18 to −0.12 eV. Within 1.5 eV of the Fermi level it is lowest (0.21) at +0.80 eV.", "The remaining notes are on the crystal's structure and ground state.", "The crystal lies 47 meV per atom above another structure of this formula, one built by analogy in space group Cmcm."]}, "run_times": {"this_property": ["Our DFT code, r²SCAN single point with density of states (5 atoms, 9×9×9 k-mesh, 17×17×17 k-mesh for the density of states): 54 s on 4 vCPUs (Intel Xeon)."]}}